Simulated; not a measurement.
{"formula": "ZrCl2", "space_group": "P-1", "property": "band gap", "method": {"name": "HSE06, without phonons or spin–orbit coupling", "program": "dft", "known_error": "We have no test on such magnets, and in our tests on 44 magnetic insulators of 3d metals HSE06 missed the measured gap by 0.7 eV on average."}, "notes": ["Coordinates of k are in the reciprocal axes of the conventional cell.", "The remaining notes are on the crystal's structure and ground state.", "The crystal lies 77 meV per atom above another structure of this formula, a measured one (COD 1530902) in space group R3m.", "r²SCAN+rVV10 can choose the wrong magnetic order, or give one to a crystal that really has none."], "caution": "The crystal's structure or ground state is in some doubt; see the notes after the results.", "structure": {"cell": {"a": 7.891, "b": 8.072, "c": 8.145, "alpha": 107.72, "beta": 107.89, "gamma": 107.04}, "sites": [["Zr", "2i", 0.0358, 0.1108, 0.3145], ["Zr", "2i", 0.1091, 0.3173, 0.0375], ["Zr", "2i", 0.2796, 0.0323, 0.0955], ["Cl", "2i", 0.0794, 0.2283, 0.6873], ["Cl", "2i", 0.15, 0.4617, 0.3783], ["Cl", "2i", 0.2361, 0.6938, 0.0826], ["Cl", "2i", 0.3172, 0.9246, 0.7797], ["Cl", "2i", 0.3803, 0.1497, 0.4525], ["Cl", "2i", 0.4604, 0.3764, 0.1519]], "relaxed_in": "r²SCAN+rVV10", "starting_structure": "a calculated one from the Materials Project"}, "values": {"band_gap_eV": 0.97, "gap_type": "indirect", "valence_top_at": "zone-boundary point k = (0, 0, 0.5)", "conduction_bottom_at": "zone-boundary point k = (0.5, −0.5, 0)", "least_direct_gap_eV": 1.02, "least_direct_gap_at": "zone-boundary point k = (0.5, −0.5, 0)", "sizes_of_the_largest_moments_within_atomic_spheres_μB": {"Zr": 0.19}}, "ground_state": {"method": "r²SCAN+rVV10", "program": "dft", "energy_above_hull_meV_per_atom": 77, "band_gap_eV": 0.56, "magnetic_order": "antiferromagnetic", "kind_of_order_is_decided_in_this_method": false}, "notes_on_the_results": {"notes": ["The remaining notes are on the crystal's structure and ground state.", "The crystal's relaxation began in space group R-3 with 18 atoms in the primitive cell, and didn't keep that symmetry.", "Against the structure on which the magnetic orders were first compared, the lowest one's relaxation strains the crystal by up to 1.9% and shifts atoms by up to 0.19 Å."]}, "run_times": {"this_property": ["HSE06 single point with band energies (18 atoms, 3×3×3 k-mesh, bands at 9 k-points, spin-polarised): 80 s on 32 vCPUs (AMD EPYC)."]}}